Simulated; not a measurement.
{"formula": "Tl3UF7", "space_group": "Cm", "property": "band gap", "method": {"name": "HSE06, without phonons or spin–orbit coupling", "program": "dft", "known_error": "We have no test on such magnets, and in our tests on four magnetic dioxides of actinides HSE06 missed the measured gap by 0.3 eV on average."}, "notes": ["The least direct gap is taken within one spin.", "Spin–orbit coupling, which is left out, may narrow this gap.", "In our tests on 202 insulators with thallium, it took 0.15 eV off the gap in the median, and up to 1.0.", "Coordinates of k are in the reciprocal axes of the conventional cell.", "The remaining notes are on the crystal's structure and ground state.", "The ground state's moments on uranium are the spins alone, without the orbital moments that spin–orbit coupling brings. The real moments on uranium, and their order, may be quite different, or they may vanish.", "r²SCAN+U can choose the wrong magnetic order, or give one to a crystal that really has none."], "caution": "The crystal's structure or ground state is in some doubt; see the notes after the results.", "structure": {"cell": {"a": 8.475, "b": 8.52, "c": 7.043, "beta": 117.89}, "sites": [["Tl", "2a", 0, 0, 0], ["Tl", "4b", 0.0129, 0.2447, 0.4789], ["U", "2a", 0.4629, 0, 0.9444], ["F", "2a", 0.1493, 0, 0.7623], ["F", "2a", 0.3701, 0, 0.1911], ["F", "2a", 0.6008, 0, 0.7414], ["F", "4b", 0.152, 0.3262, 0.1648], ["F", "4b", 0.3724, 0.2294, 0.7565]], "relaxed_in": "r²SCAN+U (U = 1 eV on uranium)", "starting_structure": "a calculated one from the Alexandria database"}, "values": {"band_gap_eV": 3.27, "gap_type": "indirect", "valence_top_at": "zone-boundary point k = (0.5, 0.5, 0)", "conduction_bottom_at": "zone-boundary point k = (1, 0, −0.5)", "least_direct_gap_eV": 3.31, "least_direct_gap_at": "zone-boundary point k = (1, 0, −0.5)", "band_gap_with_spin_orbit_eV": null, "sizes_of_the_largest_moments_within_atomic_spheres_μB": {"U": 1.66}}, "ground_state": {"method": "r²SCAN+U", "program": "dft", "energy_above_hull_meV_per_atom": 20, "band_gap_eV": 2.01, "band_gap_with_spin_orbit_eV": 1.74, "magnetic_order": "ferromagnetic", "kind_of_order_is_decided_in_this_method": false}, "notes_on_the_results": {"notes": ["Both edges belong to the majority spin.", "HSE06 with spin–orbit coupling isn't set up here for magnets. The change that the coupling makes in r²SCAN+U would leave a gap of 3.01 eV, but what it does to this partly filled shell there needn't hold in HSE06.", "The remaining notes are on the crystal's structure and ground state.", "The magnetic order is undecided, since the lowest states are too close to rank with confidence.", "An order of the f orbitals strains the crystal by up to 0.9% and shifts atoms by up to 0.09 Å, which is averaged out in the structure that is given."]}, "run_times": {"this_property": ["HSE06 single point with band energies, 2 runs (11 atoms, 36 k-points, bands at 9 k-points, spin-polarised): 8.4 to 14 min each on 16 vCPUs (AMD EPYC).", "PBEsol+U single point, 2 runs (11 atoms, 12 k-points, spin-polarised): 9 to 25 s each on 4 vCPUs (Intel Xeon).", "PBEsol+U search for the lowest filling of the orbitals (11 atoms, 12 k-points, spin-polarised, light settings): 35 s on 4 vCPUs (Intel Xeon).", "Together these used 5.9 vCPU-hours."]}}